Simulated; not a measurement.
{"formula": "Y2Fe2Ga2C", "space_group": "C2/m", "property": "plasma frequency and Fermi velocity", "method": {"name": "r²SCAN", "program": "The DFT code and BoltzTraP2 26.3.1", "known_error": "In our tests on 28 metals, its plasma frequencies missed the measured ones by 13% in the median and were mostly too high, most of all in the magnets Fe and FeSn, at 1.7 and 2.6 times the measured."}, "notes": ["BoltzTraP2 interpolated the bands from 644 irreducible k-points. The sums over the Fermi surface are at 300 K, without spin–orbit coupling. The plasma frequency is Drude's, unscreened. All electrons are taken to have one mean free path λ, which isn't calculated. Correlations that make electrons heavier are left out.", "These are the figures of the magnetic order that is given, and can change much with that order.", "The remaining notes are on the crystal's structure and ground state.", "r²SCAN puts the magnetic metals Cr, Fe and Co too low in energy beside many of their compounds, so one that has been made can seem unstable, most of all where that element is among its competing phases.", "r²SCAN can give a metal moments that are too large, or that the real one lacks, and can choose the wrong order."], "values": {"plasma_frequency_eV": 2.52, "rms_fermi_velocity_1e5_m_per_s": 2.68, "resistivity_times_mean_free_path_1e-16_ohm_m2": 22.6, "lowest_plasma_frequency_eV": 1.45, "highest_plasma_frequency_eV": 3.42, "resistivity_times_mean_free_path_along_best_axis_1e-16_ohm_m2": 13.4, "resistivity_times_mean_free_path_along_worst_axis_1e-16_ohm_m2": 57.7}, "structure": {"cell": {"a": 10.877, "b": 3.708, "c": 7.227, "beta": 126.04}, "sites": [["Y", "4i", 0.4369, 0, 0.7208], ["Fe", "4i", 0.1953, 0, 0.0696], ["Ga", "4i", 0.145, 0, 0.6748], ["C", "2a", 0, 0, 0]], "relaxed_in": "r²SCAN", "starting_structure": "a calculated one, made by putting other elements into a structure from the Materials Project or the Crystallography Open Database and relaxing it with the learned potential PET-OMat"}, "ground_state": {"method": "r²SCAN", "program": "dft", "energy_above_hull_meV_per_atom": 21, "magnetic_order": "antiferromagnetic"}, "notes_on_the_results": {"notes": ["The plasma frequency is 3.42 eV along b, 2.30 at 3° from c and 1.45 at 3° from the normal to the bc plane, with a root mean square of 2.52. On their own k-mesh, these sums have 0.57 states per eV and atom at the Fermi level.", "The resistivity times λ is 13.4 × 10⁻¹⁶ Ω m² along b, 24.5 at 5° from c and 57.7 at 5° from the normal to the bc plane, with a harmonic mean of 22.6."]}, "run_times": {"this_property": ["r²SCAN single point with band energies, 5 runs (14 atoms, 360 k-points, spin-polarised): from 29 s (bands at 95 k-points) to 51 s (bands at 644 k-points) on 16 vCPUs (AMD EPYC), summing to 3.5 min.", "BoltzTraP2, band interpolation and Boltzmann transport, 3 runs (14 atoms, 14 bands): from 3 s (95 irreducible k-points) to 4 s (644 irreducible k-points) on 4 vCPUs (AMD EPYC), summing to 10 s.", "Together these used 57 vCPU-minutes."]}}